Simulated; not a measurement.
{"property": "core-level binding energies and their shifts (XPS)", "surface": "Mo(110), with half a layer of O in threefold hollows (2×1)", "species": "AlMe3 (trimethylaluminium), adsorbed whole. Its Al is bonded to 1 O of the surface; 1 of its C is bonded to 1 Mo of the surface.", "structure_from": "r²SCAN+rVV10 in our DFT code relaxed it, after a search with a learned potential. It's the lowest structure found in which the adsorbate stays whole, but the search also met a lower product of a reaction. In that functional it lies at -1.51 eV from the clean slab and the free adsorbate.", "series": ["Core levels after adsorption of the methylaluminium chlorides on Mo(110), with half a layer of O in threefold hollows (2×1), changing the number of Cl", "Core levels after adsorption of compounds of Al on Mo(110), with half a layer of O in threefold hollows (2×1), changing the ligands", "Core levels after adsorption of the compounds MMe3 on Mo(110), with half a layer of O in threefold hollows (2×1), changing the central atom M", "Core levels after adsorption of AlMe3 on metals with adsorbed O, changing the metal, with its usual cover of O", "Core levels after adsorption of AlMe3 on the metals, nitrides and oxides that meet in selective deposition, changing the surface"], "slab": "The slab was cut from the bulk crystal, with 4 atomic layers. The lowest 2 are held at the bulk's places. Here its cell has 64 Mo, 8 O, Al, 3 C and 9 H in all, on 1.12 nm², which makes 0.89 of the added species per nm². The pattern of O is borrowed from W(110).", "definition": "A binding energy is the energy that takes one electron out of that atom's core shell, with the other electrons relaxed and the nuclei held, as in the main line of an X-ray photoelectron spectrum (XPS). It counts from the Fermi level. For a shift from a gas, the clean face's work function is added. A shift is this line less the other, so that a positive one is a higher binding energy. Its initial-state part is the change in the depth of the shell's Kohn–Sham level without a hole, and its final-state part is the rest, which is negative where the hole is better screened. Satellites, multiplets and vibrations are left out.", "method": "Plane-wave PAW DFT in VASP 6.6.1, in r²SCAN, RPBE and PBEsol, all on that one structure, with a cutoff of 450 eV, real-space projectors, Gaussian smearing of 0.15 eV, a Γ-centred 3×3 mesh, and the Coulomb kernel cut off across the vacuum. The PAW files are Mo_sv, O, Al_GW, C and H. Each energy is the difference of two self-consistent total energies, with and without the hole (ΔSCF). The hole is spherical and has no spin, and the rest of the core is frozen. The runs have no spin. The electron goes to the Fermi level. Our own classical correction, for a charge and its mirror image with the calculated dipole, takes out the repulsion of the hole's periodic images. Charges are Bader's, from critic2, and count the hole's own. They're only a rough guide to a shift, since a hole makes its atom's basin swell, and the border between two atoms of one element moves easily. So a species' gain of Bader electrons overstates what the hole draws from the slab, most of all where its atom is bonded to the surface. A bond here is a distance within about 0.4 Å of the sum of two covalent radii.", "scale": "The calculation gives only differences, so each functional is made to match one measured line of each element, which no shift depends on: Al 2p3/2 at 72.7 eV from the Fermi level in aluminium (as given by Preobrajenski et al., 2021); C 1s at 290.84 eV in CH4 gas (as given by Wang and Chong, 2025); Mo 3d5/2 at 227.9 eV from the Fermi level in molybdenum (as given by the X-Ray Data Booklet); O 1s at 539.9 eV in H2O gas (as given by Ozaki et al., 2016).", "known_errors": "Our lab check was on faces of metals, clean and with atoms or small molecules. r²SCAN missed 19 measured shifts of the substrate's own top atoms by 0.07 eV on average, or 20% of their mean size (RPBE by 0.06 eV and PBEsol by 0.06 eV), and by 0.1 at most, and had the right sign in 15 of the 15 of 0.2 eV or more. It missed 34 binding energies by 0.20 eV on average, or 0.05% (RPBE by 0.26 eV and PBEsol by 0.27 eV), and by 0.7 at most. In a change of those from one species or surface to another it missed by 0.29 eV, or 23% of the changes' mean size. That met our own marks. It had no case like this one, with such a species on this sort of substrate, so these values' errors may be larger. The scale of Al is set in a metallic crystal, and carries over to other materials less well. On such scales r²SCAN's binding energies of gases were off from measurements by -0.1 to +0.1 eV for Sn, -1.2 to -0.3 eV for Ti, -1.1 to -0.3 eV for Cr, +0.3 to +0.4 eV for Fe and +0.2 to +0.9 eV for Co (at most 0.3%), and no other element was tested. A distance between such a line and another element's has that error too, and shifts between like compounds should be surer. On the molecules by which we chose the PAW files, r²SCAN's shifts differed on average from those of all-electron PySCF, whose whole core relaxes, by 0.15 eV for Al (6%; 6 molecules; 0.09 eV in the final-state part alone), 0.05 eV for C (1%; 10 molecules; 0.03 eV in the final-state part alone), 0.17 eV for Mo (3%; 4 molecules; 0.04 eV in the final-state part alone) and 0.03 eV for O (2%; 8 molecules; 0.05 eV in the final-state part alone). In tests on Al, Cu or Ru, a line moved by 0.02 eV on average and 0.07 at most with the holes twice as far apart, at the same coverage (6 holes, in PBEsol); by 0.01 eV on average and 0.02 at most with a finer k-mesh (6 holes, in PBEsol); by 0.04 eV on average and 0.14 at most with a cutoff of 600 eV and exact projectors (6 holes, in r²SCAN). At the top of a tall species the holes' distance moved one by 0.11 eV. No thicker slab of a metal was tested. No shift of a surface species from a free molecule was checked against measurements, and such a one also has the error of the face's vacuum level. The lines are for this coverage, and include the field of the species in the other cells. In three PBEsol tests outside metals, a quarter of the coverage moved a line by 0.14 to 0.37 eV, or 14 to 27% of the species' change to the vacuum level. A line also depends on its structure: bonds 0.02 Å shorter moved one molecule's Hf 4f by 0.22 eV.", "substrate": {"about": "Its own lines are of a hole in a supercell of 64 atoms of the bulk crystal, at the slab's calculated lattice. The scales' crystals have lattices of their own, so even a pure metal's line can differ a little from the one that sets its scale.", "binding_energy_eV": {"Mo 3d5/2": {"r²SCAN": 227.9, "RPBE": 227.9, "PBEsol": 227.9}}, "clean_face's_work_function_eV": {"r²SCAN": 5.09, "RPBE": 4.9, "PBEsol": 5.16}, "work_function_with_the_species_in_r²SCAN_eV": 4.94}, "lines": [{"line": "Al 2p3/2", "atom": "Al1", "which_is": "Al in AlMe3, bonded to 3 C, and to O of the surface", "atoms_like_it_with_itself": 1, "bond_lengths_ang": {"C": [1.95, 1.97, 2.17], "surface O": [1.85]}, "height_over_the_clean_face's_outermost_heavy_atom_ang": 1.7, "binding_energy_eV": {"r²SCAN": 72.84, "RPBE": 72.88, "PBEsol": 72.74}, "shifts": [{"from": "free AlMe3's Al bonded to 3 C", "eV": {"r²SCAN": -1.4, "RPBE": -1.5, "PBEsol": -1.42}, "initial-state_part_in_r²SCAN_eV": 0.81, "final-state_part_in_r²SCAN_eV": -2.21}], "in_r²SCAN": {"bader_charge_without_and_with_the_hole_e": [2.33, 2.42], "species'_gain_of_bader_electrons_with_the_hole": 0.43, "correction_for_the_hole's_images_already_included_eV": -0.08}}, {"line": "C 1s", "atom": "C2", "which_is": "C in AlMe3, bonded to 3 H and Al, and to Mo of the surface", "atoms_like_it_with_itself": 1, "bond_lengths_ang": {"H": [1.09, 1.1, 1.12], "Al": [2.17], "surface Mo": [2.33]}, "height_over_the_clean_face's_outermost_heavy_atom_ang": 1.3, "binding_energy_eV": {"r²SCAN": 283.35, "RPBE": 283.41, "PBEsol": 283.44}, "shifts": [{"from": "free AlMe3's C bonded to 3 H and Al", "eV": {"r²SCAN": -1.01, "RPBE": -1.12, "PBEsol": -0.95}, "initial-state_part_in_r²SCAN_eV": 1.93, "final-state_part_in_r²SCAN_eV": -2.94}], "in_r²SCAN": {"bader_charge_without_and_with_the_hole_e": [-0.73, -1.38], "species'_gain_of_bader_electrons_with_the_hole": 0.46, "correction_for_the_hole's_images_already_included_eV": -0.04}}, {"line": "C 1s", "atom": "C3", "which_is": "C in AlMe3, bonded to 3 H and Al", "atoms_like_it_with_itself": 2, "bond_lengths_ang": {"H": [1.09, 1.09, 1.1], "Al": [1.95]}, "height_over_the_clean_face's_outermost_heavy_atom_ang": 2.9, "binding_energy_eV": {"r²SCAN": 283.02, "RPBE": 283.16, "PBEsol": 283.11}, "shifts": [{"from": "free AlMe3's C bonded to 3 H and Al", "eV": {"r²SCAN": -1.34, "RPBE": -1.38, "PBEsol": -1.28}, "initial-state_part_in_r²SCAN_eV": 0.2, "final-state_part_in_r²SCAN_eV": -1.54}], "in_r²SCAN": {"bader_charge_without_and_with_the_hole_e": [-0.69, -1.35], "species'_gain_of_bader_electrons_with_the_hole": 0.27, "range_of_the_like_atoms'_initial-state_shifts_from_this_one_eV": [0.0, 0.18], "correction_for_the_hole's_images_already_included_eV": -0.26}}, {"line": "Mo 3d5/2", "atom": "Mo4", "which_is": "surface Mo bonded to O and 10 Mo, and to C of the species", "atoms_like_it_with_itself": 1, "bond_lengths_ang": {"O": [2.14], "Mo": "2.61 to 3.30", "species C": [2.33]}, "height_over_the_clean_face's_outermost_heavy_atom_ang": -0.9, "binding_energy_eV": {"r²SCAN": 228.17, "RPBE": 228.12, "PBEsol": 228.12}, "shifts": [{"from": "the substrate's own line", "eV": {"r²SCAN": 0.28, "RPBE": 0.22, "PBEsol": 0.23}, "initial-state_part_in_r²SCAN_eV": 0.43, "final-state_part_in_r²SCAN_eV": -0.15}], "in_r²SCAN": {"bader_charge_without_and_with_the_hole_e": [0.54, 0.1], "correction_for_the_hole's_images_already_included_eV": 0.0}}, {"line": "O 1s", "atom": "O5", "which_is": "surface O bonded to 3 Mo, and to Al of the species", "atoms_like_it_with_itself": 1, "bond_lengths_ang": {"Mo": [2.09, 2.12, 2.16], "species Al": [1.85]}, "height_over_the_clean_face's_outermost_heavy_atom_ang": 0.1, "binding_energy_eV": {"r²SCAN": 530.79, "RPBE": 530.81, "PBEsol": 531.03}, "in_r²SCAN": {"bader_charge_without_and_with_the_hole_e": [-1.34, -0.88], "correction_for_the_hole's_images_already_included_eV": -0.01}}], "agreement_of_the_functionals": {"shifts_whose_sign_they_agree_on": 4, "shifts_whose_sign_they_disagree_on": 0, "their_mean_span": "0.11 eV, or 11% of the shifts' mean size"}, "clean_face's_top_atoms'_binding_energies_in_r²SCAN_eV": ["O bonded to 3 Mo, 0.0 Å deep: 530.12", "Mo bonded to 2 O and 10 Mo, 1.1 Å deep: 228.29", "Mo bonded to O and 10 Mo, 1.2 Å deep: 228.05", "Mo bonded to 14 Mo, 3.4 Å deep: 228.01"], "structure": {"about": "In Å, with z along the outward normal. The atoms with lines are numbered, and the rest of the species and the slab's nearest atoms follow.", "cell_ang": [[10.891, 0.0, 0.0], [-3.63, 10.268, 0.0], [0.0, 0.0, 22.0]], "atoms": ["Al1 0.00 0.00 0.00", "C2 -1.83 1.10 -0.35", "C3 1.18 1.00 1.19", "Mo4 -1.43 1.37 -2.63", "O5 0.91 -0.26 -1.59", "C -0.72 -1.75 0.54", "H -1.13 -1.66 1.56", "H 0.07 -2.50 0.58", "H -1.54 -2.16 -0.07", "H -2.63 0.44 -0.01", "H -2.34 2.01 -0.76", "H -1.38 1.60 0.52", "H 0.74 1.17 2.17", "H 2.11 0.45 1.35", "H 1.46 1.98 0.78", "Mo 2.33 -1.21 -2.79", "Mo 1.44 1.38 -2.84", "O 0.17 2.39 -1.64", "Mo -0.55 -1.13 -2.92", "Mo -4.03 1.33 -2.83", "O -4.55 -0.30 -1.70", "O 1.79 -2.84 -1.68", "O -3.64 -2.86 -1.70", "Mo -2.31 4.03 -2.90", "Mo -2.22 0.13 -5.06", "Mo -0.40 2.68 -5.02", "Mo -3.13 -1.24 -2.82", "Mo -3.11 2.66 -5.06", "Mo 0.53 3.93 -2.84", "O -5.43 2.28 -1.70", "Mo -2.19 -3.80 -2.81", "Mo 0.49 0.12 -5.01", "O -0.89 4.86 -1.71"]}, "run_times": ["the ground state of a slab in VASP, in PBEsol and then RPBE and then r²SCAN (85 atoms): 2,888 s on 16 vCPUs (AMD EPYC).", "a core hole of a slab in VASP, in PBEsol and then RPBE and then r²SCAN, 5 runs (85 atoms): 2,328 to 3,970 s each on 16 vCPUs (AMD EPYC)."]}